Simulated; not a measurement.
{"formula": "Ca2MnCl6", "space_group": "Pnnm", "property": "magnetic ground state among collinear orders", "method": {"name": "r²SCAN+U+rVV10 (U = 1.7 eV on Mn)", "program": "dft", "known_error": "On oxides and halides with a U in our tests, it told rightly whether a magnet has a net moment or is an antiferromagnet in 158 of 184, missed measured ordered moments by 0.3 μB on average, and gave an order to 10 of 11 that really have none. Its competing phases and elements may have used any of our builds. Put on one zero, their energies agreed within 0.13 meV per atom in nine of ten, but about one magnetic run in fifty ended in another state."}, "notes": ["The moments are spins alone, and a site's is that within a sphere whose radius is about 0.4 of its atom's shortest bond.", "In our tests on five chlorides and bromides, the gap in r²SCAN with a U was up to 1.5 eV too narrow."], "caution": "Some of these results are doubtful; see the notes after them.", "values": {"magnetic_order": "ferromagnetic", "kind_of_order_is_decided_in_this_method": false, "net_moment_μB_per_formula_unit": 5.0, "magnetisation_T": 0.25, "site_moments_μB": {"Mn": 4.5}}, "structure": {"cell": {"a": 6.133, "b": 6.725, "c": 11.442}, "sites": [["Ca", "4e", 0, 0, 0.1781], ["Mn", "2c", 0, 0.5, 0], ["Cl", "4g", 0.2253, 0.1837, 0], ["Cl", "8h", 0.2383, 0.661, 0.1566]], "relaxed_in": "r²SCAN+U+rVV10 (U = 1.7 eV on Mn)", "starting_structure": "a guess, made by putting other elements into another crystal's structure, and relaxing or resizing it with learned potentials"}, "ground_state": {"method": "r²SCAN+U+rVV10", "program": "dft", "energy_above_hull_meV_per_atom": 16}, "notes_on_the_results": {"notes": ["The lowest orders that were compared lie within 1 meV per magnetic atom of each other, so in this method the crystal would order only below about 10 K, if at all, unless other pairs of spins couple more strongly.", "The crystal's relaxation began in space group P2_1/c with 18 atoms in the primitive cell, and ended within 0.03 Å of the higher symmetry of space group Pnnm.", "The magnetic order is undecided, since the lowest states are too close to rank with confidence. One of them has opposed spins and no net moment, and the values are for another.", "This is the lowest state found from six collinear starts. With the two compared states relaxed and with the full k-points, the best other state, in which the share of Mn–Mn pairs that are opposed is all at 6.13 Å, none at 6.73 Å and half at 7.31 Å, lies within 0.1 meV per Mn of it. The gap depends on the order: in r²SCAN+U+rVV10 and on the same k-points, another state, with opposed spins and no net moment, has a gap that is 0.10 eV wider."]}}